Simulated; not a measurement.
{"formula": "Be2Ge2As3P", "space_group": "C2", "property": "surface energy and band edges", "of": {"face": "(1 0 0)", "terminations": ["BeGe, with AsP at 1.32 Å beneath it as cut", "2 As, with BeGe at 1.37 Å beneath it as cut"]}, "method": {"name": "r²SCAN on a slab", "program": "dft"}, "notes": ["The cut breaks 7.0 Be–As (2.25 Å) and 7.0 Ge–As (2.42 Å) bonds per nm², for the two new faces together.", "The slab's two sides differ, so its energy and stress are their means, and any pair of numbers is in the order of the terminations.", "The slab is bare and stoichiometric. A learned potential (PET-OMat) chose its cut."], "caution": "Some of these results are doubtful; see the notes after them.", "structure": {"cell": {"a": 11.984, "b": 5.35, "c": 5.342, "beta": 116.46}, "sites": [["Be", "4c", 0.1216, 0, 0.8631], ["Ge", "4c", 0.1235, 0.4864, 0.379], ["As", "2a", 0, 0.7696, 0], ["As", "4c", 0.2501, 0.2428, 0.2199], ["P", "2b", 0, 0.2189, 0.5]], "relaxed_in": "r²SCAN", "starting_structure": "a calculated one from the Open Quantum Materials Database", "slab": {"atoms": 32, "thickness_A": 21.5, "surface_cell": {"a": 5.34, "b": 5.35, "gamma": 90.0}}}, "values": {"mean_surface_energy_J_per_m2": null, "ionisation_energy_eV": null, "electron_affinity_eV": null}, "ground_state": {"method": "r²SCAN", "program": "dft", "energy_above_hull_meV_per_atom": 3, "magnetic_order": "none"}, "notes_on_the_results": {"notes": ["As cut, the slab has an electric field inside, from a polar cut or from charge that passes between its sides, and it wasn't relaxed. Another termination of this face needn't have one. Such a field tilts a slab's levels, and makes its energy depend on its thickness. So its figures are unreliable, and none is given as a value.", "The remaining notes are on the crystal's structure and ground state.", "At its size, the gap in r²SCAN is typically 20 to 40% too narrow, by our tests, and can be under half the real one."], "on_the_method": {"known_error": "None applies, since it gives no value."}}, "run_times": {"this_property": ["The learned potential PET-OMat, first guess at the structure, which DFT may not use (8 atoms): 13 s on 4 vCPUs (AMD EPYC).", "The learned potential PET-OMat, screening and relaxations of candidate slabs, 3 runs (at most 128 atoms): from 64 s (1 face) to 4.4 min (15 faces) on 16 vCPUs, summing to 6.6 min.", "r²SCAN single point, 26 runs: from 16 s (16 atoms, 126 k-points) to 6.0 min (80 atoms, 54 k-points, cell with vacuum) on 16 vCPUs (AMD EPYC), summing to 31 min.", "r²SCAN single point, 5 runs: from 25 s (8 atoms, 225 k-points) to 33 s (24 atoms, 9 k-points, cell with vacuum) on 4 vCPUs (AMD EPYC), summing to 2.4 min.", "r²SCAN relaxation in a fixed cell, 8 runs (cell with vacuum): from 24 s (24 atoms, 16 k-points, 5 steps) to 3.9 min (80 atoms, 12 k-points, 6 steps) on 16 vCPUs (AMD EPYC), summing to 10 min.", "r²SCAN single point with band energies, 4 runs (cell with vacuum): from 78 s (40 atoms, 25 k-points, bands at 20 k-points) to 3.8 min (80 atoms, 15 k-points, bands at 17 k-points) on 16 vCPUs (AMD EPYC), summing to 8.8 min.", "r²SCAN single point with band energies, 2 runs (8 atoms, bands at 1 k-point): 12 s (5×5×5 k-mesh) and 13 s (135 k-points) on 4 vCPUs (AMD EPYC).", "HSE06 single point with band energies (8 atoms, 5×5×5 k-mesh, bands at 3 k-points): 44 s on 16 vCPUs (AMD EPYC).", "HSE06 single point, 4 runs (cell with vacuum): from 7.4 min (24 atoms, 9 k-points) to 1.8 h (48 atoms, 6 k-points) on 16 vCPUs (AMD EPYC), summing to 2.5 h.", "Together these used 56 vCPU-hours.", "These runs were for 6 cuts of its faces together."]}}